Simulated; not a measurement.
{"formula": "Sc3MgFe8", "space_group": "R3m", "property": "magnetic moments under pressure", "method": {"name": "r²SCAN, from cells of slightly less and more volume with the shape and atoms relaxed, at 0 K", "program": "dft", "known_error": "In our tests of r²SCAN on three strongly magnetic metals, the net moment's fall with pressure was within 12% of the measured one in two of them, but three times too small in YFe₂, and in 29 crystals whose d ln m/d ln V was 1 or more, another meta-GGA found no magnetic order in half, and typically differed by a factor of two in the rest."}, "notes": ["The remaining notes are on the crystal's structure and ground state.", "r²SCAN puts the magnetic metals Cr, Fe and Co too low in energy beside many of their compounds, so one that has been made can seem unstable, most of all where that element is among its competing phases.", "r²SCAN can give a metal moments that are too large, or that the real one lacks, and can choose the wrong order."], "structure": {"cell": {"a": 4.986, "c": 24.427}, "sites": [["Sc", "3a", 0, 0, 0], ["Sc", "3a", 0, 0, 0.1255], ["Sc", "3a", 0, 0, 0.5014], ["Mg", "3a", 0, 0, 0.626], ["Fe", "3a", 0, 0, 0.314], ["Fe", "3a", 0, 0, 0.813], ["Fe", "9b", 0.1656, 0.8344, 0.3964], ["Fe", "9b", 0.1666, 0.8334, 0.8962]], "relaxed_in": "r²SCAN", "starting_structure": "a guess, made by putting other elements into a known structure and scaling its cell"}, "values": {"log_moment_slope_with_log_volume": 0.83, "hydrostatic_bulk_modulus_GPa": 113}, "ground_state": {"method": "r²SCAN", "program": "dft", "energy_above_hull_meV_per_atom": 39, "magnetic_order": "ferrimagnetic"}, "notes_on_the_results": {"notes": ["With 2% less and more volume (steps of 0.02 in ln V), and the shape and atoms relaxed, in the same magnetic order, the pressure changes by +2.34 and −2.17 GPa, which is a bulk modulus of 113 GPa. Each 1% of volume changes a by 0.34% and c by 0.32%.", "The integral of the spin density's size, which is 2.12 μB per atom, changes by −1.67% when squeezed and by +1.64% when stretched, so d ln m/d ln V is 0.83. The net moment changes by −0.184 and +0.163 μB per formula unit."]}, "run_times": {"this_property": ["r²SCAN relaxation in a fixed cell, 5 runs (12 atoms, 500 k-points, spin-polarised): from 13 s (1 step) to 78 s (3 steps) on 16 vCPUs, summing to 3.6 min."]}}